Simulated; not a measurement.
{"formula": "Rb2NaSbCl6", "space_group": "Fm-3m", "property": "effective masses", "method": {"name": "r²SCAN+rVV10 without spin–orbit coupling or phonons, as the bare bands' conductivity masses, averaged over each edge's carriers at 300 K", "program": "The DFT code and BoltzTraP2 26.3.1", "known_error": "In our tests against HSE06 with spin–orbit coupling, r²SCAN's mean masses were 8% off for the electrons of 12 semiconductors and 13% off for the holes of nine, which were mostly too light."}, "notes": ["The distance to the next band is the least at one k-point, among the states within 0.1 eV of the edge.", "Spin–orbit coupling on its heavy atoms can change the masses markedly.", "The remaining notes are on the crystal's structure and ground state.", "The gap of a halide in r²SCAN+rVV10 is typically 25 to 35% too narrow, by our tests."], "structure": {"cell": {"a": 10.58}, "sites": [["Rb", "8c", 0.25, 0.25, 0.25], ["Na", "4a", 0, 0, 0], ["Sb", "4b", 0.5, 0.5, 0.5], ["Cl", "24e", 0.2517, 0, 0]], "relaxed_in": "r²SCAN+rVV10", "starting_structure": "a calculated one from the Materials Project"}, "values": {"electron_mass_mₑ": 0.62, "electron_density_of_states_mass_mₑ": 1.6, "effective_density_of_conduction_states_at_300_K_per_cm3": 5.1e+19, "conduction_bottom_at": "L", "distance_to_the_next_conduction_band_eV": 0.74, "hole_mass_mₑ": 2.5, "hole_density_of_states_mass_mₑ": 8.5, "effective_density_of_valence_states_at_300_K_per_cm3": 6.2e+20, "valence_top_at": "W", "distance_to_the_next_valence_band_eV": 1.28}, "ground_state": {"method": "r²SCAN+rVV10", "program": "dft", "energy_above_hull_meV_per_atom": 29, "magnetic_order": "none"}, "notes_on_the_results": {"notes": ["The remaining notes are on the crystal's structure and ground state.", "Another structure of this formula, one from Alexandria in space group P2_1/c, lies 19 meV per atom below the crystal."]}, "run_times": {"this_property": ["r²SCAN+rVV10 single point with band energies (10 atoms, 3×3×3 k-mesh, bands at 16 k-points): 8 s on 4 vCPUs (Intel Xeon).", "r²SCAN+rVV10 single point with band energies, 4 runs (10 atoms, 3×3×3 k-mesh): from 12 s (bands at 96 k-points) to 22 s (bands at 320 k-points) on 16 vCPUs (Intel Xeon), summing to 67 s.", "BoltzTraP2, band interpolation and Boltzmann transport (10 atoms, 4 bands, 319 irreducible k-points): 4 s on 4 vCPUs (Intel Xeon).", "Together these used 19 vCPU-minutes."]}}